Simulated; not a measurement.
{"formula": "BiCuS2", "space_group": "Pnma", "property": "electric field gradients and quadrupole couplings", "method": {"name": "r²SCAN+rVV10", "program": "dft", "known_error": "In our tests on 74 crystals, 83 quadrupole couplings of various elements lay typically 10% from the measured ones, and within 25% four times in five, though small ones can be far off."}, "notes": ["The gradients are for atoms at rest. Vzz is the tensor's principal value of largest size. A coupling is the size of eQVzz/h, for the isotope's tabulated quadrupole moment Q (Stone, IAEA, INDC(NDS)-0833, 2021, and for Bi arXiv:2503.19488). A site's number counts its element's sites in the structure's order. The gradients are calculated with harder PAW data than usual, which can change the gradients at elements other than Bi by about a tenth.", "Spin–orbit coupling is left out, which can move the gradients at and beside Bi. In our tests it moved some heavy elements' by next to nothing, and Bi's in Bi₂Se₃ by over half.", "The remaining notes are on the crystal's structure and ground state.", "The ground state's two gaps alone don't show whether spin–orbit coupling has inverted the bands.", "r²SCAN+rVV10 puts Cu's and Ag's filled d levels too high, so such a compound's gap is typically 0.6 to 1.1 eV too narrow, and can close.", "With spin–orbit coupling a gap in r²SCAN+rVV10 is usually too narrow, unless the bands are inverted, so it needn't be nearer the real one than the gap without."], "structure": {"cell": {"a": 6.18, "b": 3.89, "c": 14.362}, "sites": [["Bi", "4c", 0.2323, 0.25, 0.0623], ["Cu", "4c", 0.2442, 0.25, 0.8285], ["S", "4c", 0.139, 0.25, 0.4011], ["S", "4c", 0.377, 0.25, 0.6804]], "relaxed_in": "r²SCAN+rVV10", "starting_structure": "a measured one from the Crystallography Open Database"}, "values": {"sites": {"Bi": {"Vzz_1e21_V_per_m2": -36.3, "asymmetry": 0.27, "Vzz_axis": "at 24° to its shortest bond (to S)", "isotope": "209Bi", "quadrupole_coupling_size_MHz": 371, "highest_NQR_line_MHz": 61.4}, "Cu": {"Vzz_1e21_V_per_m2": -0.23, "asymmetry": 0.33, "isotope": "63Cu", "quadrupole_coupling_size_MHz": 1.21, "highest_NQR_line_MHz": 0.618}, "S1": {"Vzz_1e21_V_per_m2": 9.49, "asymmetry": 0.3, "isotope": "33S", "quadrupole_coupling_size_MHz": 15.9, "highest_NQR_line_MHz": 8.08}, "S2": {"Vzz_1e21_V_per_m2": -5.73, "asymmetry": 0.15, "isotope": "33S", "quadrupole_coupling_size_MHz": 9.62, "highest_NQR_line_MHz": 4.83}}}, "ground_state": {"method": "r²SCAN+rVV10", "program": "dft", "energy_above_hull_meV_per_atom": 0, "magnetic_order": "none"}, "notes_on_the_results": {"notes": ["By Löwdin's projections, Bi's p orbital along the axis of Vzz holds 0.86 electrons, and the two across it 0.74 each on average. These counts move charge from anions to cations, so they compare only between sites with like neighbours, and to about 0.03 electron. So small an imbalance says little about the gradient."]}, "run_times": {"this_property": ["r²SCAN+rVV10 single point with electric field gradients (16 atoms, 112 k-points, 800 eV cutoff): 48 s on 4 vCPUs (AMD EPYC).", "r²SCAN+rVV10 single point (16 atoms, 112 k-points): 25 s on 4 vCPUs (AMD EPYC).", "Together these used 4.9 vCPU-minutes."]}}